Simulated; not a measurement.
{"formula": "U2NpO6", "space_group": "P-3m1", "property": "band gap", "method": {"name": "HSE06, without phonons or spin–orbit coupling", "program": "dft", "known_error": "In our tests on four magnetic dioxides of actinides, HSE06 missed the measured gap by 0.3 eV on average."}, "notes": ["Spin–orbit coupling, which is left out, splits a partly filled f shell, and may change this gap markedly.", "The remaining notes are on the crystal's structure and ground state.", "A partly filled 5f shell has several states in r²SCAN, and a calculation can end in one that is up to 0.1 eV per atom above the lowest, with another gap and another ranking of the magnetic orders.", "The ground state's moments on uranium and neptunium are the spins alone, without the orbital moments that spin–orbit coupling brings. The real moments on uranium and neptunium, and their order, may be quite different, or they may vanish.", "An order of f orbitals can distort a crystal far more here than it really does.", "r²SCAN puts the filled 5f levels of neptunium too high and the empty ones too low, so the real gap may be much wider than r²SCAN's, as it was by 1.5 to 2 eV in our tests of three dioxides.", "r²SCAN+U can choose the wrong magnetic order, or give one to a crystal that really has none."], "caution": "The crystal's structure or ground state is in some doubt; see the notes after the results.", "structure": {"cell": {"a": 3.847, "c": 9.539}, "sites": [["U", "2d", "1/3", "2/3", 0.3317], ["Np", "1a", 0, 0, 0], ["O", "2c", 0, 0, 0.2482], ["O", "2d", "1/3", "2/3", 0.0822], ["O", "2d", "1/3", "2/3", 0.5847]], "relaxed_in": "r²SCAN+U (U = 1 eV on uranium)", "starting_structure": "a calculated one from the Alexandria database"}, "values": {"band_gap_eV": 1.74, "gap_type": "direct", "valence_top_at": "M", "conduction_bottom_at": "M", "least_direct_gap_eV": 1.74, "band_gap_with_spin_orbit_eV": null, "sizes_of_the_largest_moments_within_atomic_spheres_μB": {"Np": 2.71, "U": 1.72}}, "ground_state": {"method": "r²SCAN+U", "program": "dft", "energy_above_hull_meV_per_atom": 11, "band_gap_eV": 0.53, "band_gap_with_spin_orbit_eV": 0.6, "magnetic_order": "ferromagnetic", "kind_of_order_is_decided_in_this_method": false}, "notes_on_the_results": {"notes": ["Both edges belong to the majority spin.", "HSE06 with spin–orbit coupling isn't set up here for magnets. The change that the coupling makes in r²SCAN+U would leave a gap of 1.81 eV, but what it does to this partly filled shell there needn't hold in HSE06.", "The remaining notes are on the crystal's structure and ground state.", "The magnetic order is undecided, since the lowest states are too close to rank with confidence.", "The gap depends on the order: in r²SCAN+U and on the same k-points, another state, with opposed spins and no net moment, has a gap that is 0.17 eV wider.", "An order of the f orbitals strains the crystal by up to 1.1% and shifts atoms by up to 0.03 Å, which is averaged out in the structure that is given."]}, "run_times": {"this_property": ["HSE06 single point, with its SCF unconverged, 2 runs (9 atoms, 72 k-points, spin-polarised): 38 to 41 s each on 16 vCPUs (AMD EPYC).", "PBEsol+U single point, 2 runs (9 atoms, 30 k-points, spin-polarised): 9 to 60 s each on 4 vCPUs (AMD EPYC).", "PBEsol+U search for the lowest filling of the orbitals (9 atoms, 30 k-points, spin-polarised, light settings): 1.9 min on 4 vCPUs (Intel Xeon).", "HSE06 single point (9 atoms, 72 k-points, spin-polarised): 1.7 min on 16 vCPUs (AMD EPYC).", "Together these used 61 vCPU-minutes."]}}